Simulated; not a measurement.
{"formula": "Mg4In7Al", "space_group": "P-3m1", "property": "Bader charges", "method": {"name": "r²SCAN, with Bader's analysis of the density", "program": "our DFT code", "known_error": "In our tests on over 100 crystals, our DFT code's and VASP's mean charges of an element differed by 0.01 e in the median, and by about 0.3 e at most, in perchlorates, where our DFT code's match a calculation with all the electrons."}, "notes": ["Sites are numbered by element in the order of the structure's list, and are given only where an element's atoms differ by 0.05 e or more.", "A Bader charge is not an oxidation state: in a salt it's usually smaller, and in an alloy it also counts how the atoms share the space.", "Our own script averages the atoms' charges, and gives any maximum of the density on a bond between two like atoms of a non-metal or metalloid to those atoms.", "Electrons between the atoms, as in an electride, count as an atom's unless the density has a maximum there."], "structure": {"cell": {"a": 3.402, "c": 28.094}, "sites": [["Mg", "2d", "1/3", "2/3", 0.0833], ["Mg", "2d", "1/3", "2/3", 0.3395], ["In", "1a", 0, 0, 0], ["In", "2c", 0, 0, 0.2553], ["In", "2d", "1/3", "2/3", 0.5773], ["In", "2d", "1/3", "2/3", 0.8319], ["Al", "1b", 0, 0, 0.5]], "relaxed_in": "r²SCAN", "starting_structure": "a calculated one from the Alexandria database"}, "values": {"mean_charges_e": {"Mg": 1.4, "In": -0.86, "Al": 0.42}, "charges_of_unlike_sites_e": {"In1": -1.49, "In2": -0.69, "In3": -0.94, "In4": -0.65}, "mean_basin_volumes_Å3": {"Mg": 8.7, "In": 32.7, "Al": 17.9}}, "ground_state": {"method": "r²SCAN", "program": "our DFT code", "energy_above_hull_meV_per_atom": 65, "magnetic_order": "none"}, "run_times": {"this_property": ["Our DFT code, r²SCAN single point with Bader charges (12 atoms, 441 k-points): 20 s on 16 vCPUs (AMD EPYC)."]}}